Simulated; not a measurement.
{"formula": "YAgAl3", "space_group": "I-4m2", "property": "electric field gradients and quadrupole couplings", "method": {"name": "r²SCAN", "program": "dft", "known_error": "In our tests on 74 crystals, 83 quadrupole couplings of various elements lay typically 10% from the measured ones, and within 25% four times in five, though small ones can be far off."}, "notes": ["The gradients are for atoms at rest. Vzz is the tensor's principal value of largest size. A coupling is the size of eQVzz/h, for the isotope's tabulated quadrupole moment Q (Stone, IAEA, INDC(NDS)-0833, 2021). A site's number counts its element's sites in the structure's order."], "caution": "Some of these results are doubtful; see the notes after them.", "values": {"sites": {"Y": {"Vzz_1e21_V_per_m2": 4.07, "asymmetry": 0.0}, "Ag": {"Vzz_1e21_V_per_m2": -3.92, "asymmetry": 0.0}, "Al1": {"Vzz_1e21_V_per_m2": -1.03, "asymmetry": 0.0, "Vzz_axis": "along c", "isotope": "27Al", "quadrupole_coupling_size_MHz": 3.63, "highest_NQR_line_MHz": 1.09}, "Al2": {"Vzz_1e21_V_per_m2": -0.48, "asymmetry": 0.63, "Vzz_axis": "along c (towards a neighbouring Al)", "isotope": "27Al", "quadrupole_coupling_size_MHz": 1.71, "highest_NQR_line_MHz": 0.48}}}, "structure": {"cell": {"a": 4.169, "c": 11.263}, "sites": [["Y", "2a", 0, 0, 0], ["Ag", "2c", 0, 0.5, 0.25], ["Al", "2d", 0, 0.5, 0.75], ["Al", "4e", 0, 0, 0.3896]], "relaxed_in": "r²SCAN", "starting_structure": "a calculated one from the Materials Project"}, "ground_state": {"method": "r²SCAN", "program": "dft", "energy_above_hull_meV_per_atom": 28, "magnetic_order": "none"}, "notes_on_the_results": {"notes": ["By Löwdin's projections, Al1's p orbital along the axis of Vzz holds 0.82 electrons, and the two across it 0.79 each on average; Al2's p orbital along the axis of Vzz holds 0.81 electrons, and the two across it 0.86 each on average. These counts move charge from anions to cations, so they compare only between sites with like neighbours, and to about 0.03 electron. In our tests an imbalance of under 0.2 electron followed the gradient poorly.", "At Y and Ag, a coarser mesh of k-points may change the gradient by up to a quarter, or by 0.04 × 10²¹ V/m² where it is small.", "The remaining notes are on the crystal's structure and ground state.", "Another structure of this formula, one built by analogy with a form of CeAgAl₃, in space group I4mm, lies 22 meV per atom below the crystal."]}, "run_times": {"this_property": ["r²SCAN single point with electric field gradients, 2 runs (5 atoms): 13 s (1,944 k-points) and 22 s (4,000 k-points) on 4 vCPUs (AMD EPYC).", "r²SCAN single point (5 atoms, 864 k-points): 10 s on 4 vCPUs (AMD EPYC).", "Together these used 3.0 vCPU-minutes."]}}